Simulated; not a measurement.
{"formula": "LiNiPO4", "space_group": "Pnma", "property": "electric field gradients and quadrupole couplings", "method": {"name": "r²SCAN+U (U = 2.4 eV on Ni)", "program": "our DFT code", "known_error": "In our tests on 74 crystals, none a known magnet or with a U, 83 quadrupole couplings lay typically 10% from the measured ones, but small ones can be far off, and in four salts with nearly degenerate d orbitals Fe's Mössbauer splittings were mostly 1.6 to 3 times too large."}, "notes": ["The gradients are for atoms at rest. Vzz is the tensor's principal value of largest size. A coupling is the size of eQVzz/h, for the isotope's tabulated quadrupole moment Q (Stone, IAEA, INDC(NDS)-0833, 2021). A site's number counts its element's sites in the structure's order.", "The gradient at Ni is less sure than the known error says. In our repeats of gradients over 0.3 × 10²¹ V/m² that passed our other checks, our DFT code's and VASP's sizes differed by over a quarter at 17 of 48 sites of Ni and 12 of 44 of Ir, against 4% of all others.", "The gradients are those of the magnetic state, whose order, uneven filling of the orbitals or slight distortion can give a site a gradient or an asymmetry that the structure's symmetry forbids. Where it makes a site's atoms differ, the largest is given. An NQR line leaves out the hyperfine field of that order, which would split it.", "The remaining notes are on the crystal's structure and ground state.", "In our tests on oxides of divalent Mn or Ni, the gap in r²SCAN with a U was mostly too narrow, by up to 1.8 eV.", "r²SCAN+U can choose the wrong magnetic order, or give one to a crystal that really has none."], "values": {"sites": {"Li": {"Vzz_1e21_V_per_m2": -0.073, "asymmetry": 0.59, "Vzz_axis": "at 40° to its shortest bond (to O)", "isotope": "7Li", "quadrupole_coupling_size_MHz": 0.071, "highest_NQR_line_MHz": 0.037}, "Ni": {"Vzz_1e21_V_per_m2": -1.06, "asymmetry": 0.17, "isotope": "61Ni", "quadrupole_coupling_size_MHz": 4.16, "highest_NQR_line_MHz": 2.09}, "P": {"Vzz_1e21_V_per_m2": -1.54, "asymmetry": 0.57}, "O1": {"Vzz_1e21_V_per_m2": 8.9, "asymmetry": 0.43, "isotope": "17O", "quadrupole_coupling_size_MHz": 5.51, "highest_NQR_line_MHz": 1.6}, "O2": {"Vzz_1e21_V_per_m2": 8.88, "asymmetry": 0.37, "isotope": "17O", "quadrupole_coupling_size_MHz": 5.5, "highest_NQR_line_MHz": 1.61}, "O3": {"Vzz_1e21_V_per_m2": 8.19, "asymmetry": 0.67, "isotope": "17O", "quadrupole_coupling_size_MHz": 5.07, "highest_NQR_line_MHz": 1.42}}}, "structure": {"cell": {"a": 10.036, "b": 5.852, "c": 4.676}, "sites": [["Li", "4a", 0, 0, 0], ["Ni", "4c", 0.2253, 0.25, 0.4828], ["P", "4c", 0.4065, 0.25, 0.917], ["O", "4c", 0.0496, 0.25, 0.703], ["O", "4c", 0.4017, 0.25, 0.2424], ["O", "8d", 0.165, 0.5417, 0.2758]], "relaxed_in": "r²SCAN+U (U = 2.4 eV on Ni)", "starting_structure": "a measured one from the Crystallography Open Database"}, "ground_state": {"method": "r²SCAN+U", "program": "our DFT code", "energy_above_hull_meV_per_atom": 0, "magnetic_order": "antiferromagnetic"}, "run_times": {"this_property": ["Our DFT code, r²SCAN+U single point with electric field gradients (28 atoms, 144 k-points, spin-polarised): 64 s on 16 vCPUs (AMD EPYC)."]}}